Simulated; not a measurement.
{"material": "amorphous Ge₄₄As₂₆Se₂₀Te₁₀", "nominal_atomic_percent": {"As": 26.0, "Ge": 44.0, "Se": 20.0, "Te": 10.0}, "how_its_cells_were_made": "A learned potential (a NEP) cooled 6 melts of about 100 atoms (starting temperature 1200 K) at 0.7 K/ps, under 0.3 GPa, and another, PET-MAD, annealed them. VASP, in r²SCAN+rVV10 without spin, then relaxed each glass's atoms and volume at 0 K. The melts were cooled under a load, which was chosen to bring six trial glasses near their measured densities. So fast a quench leaves more disorder than a real glass has, and the composition may really crystallise or unmix.", "cell": "Number 1 of 6. One cell's values scatter about the glass's.", "atoms_in_the_cell": {"As": 26, "Ge": 44, "Se": 20, "Te": 10}, "structure": {"method": "A learned potential's quench, last relaxed in r²SCAN+rVV10 by our DFT code.", "cubic_cell_side_angstrom": 13.964, "positions_angstrom": {"As": [[11.05, 8.08, 7.75], [4.73, 7.02, 3.59], [2.71, 9.14, 10.46], [10.06, 8.61, 12.12], [12.2, 10.9, 10.05], [7.12, 2.4, 1.47], [7.14, 9.53, 0.69], [4.68, 4.5, 12.88], [9.14, 12.35, 12.04], [0.42, 10.11, 12.83], [4.26, 8.31, 5.69], [4.2, 7.38, 9.67], [6.63, 9.72, 10.53], [12.41, 0.48, 2.17], [8.26, 5.79, 0.13], [12.88, 6.94, 10.61], [12.38, 8.89, 4.43], [4.93, 1.33, 1.4], [2.12, 5.36, 7.78], [4.21, 11.07, 7.73], [9.48, 6.24, 12.01], [11.29, 11.86, 8.0], [12.9, 1.07, 6.39], [4.25, 12.71, 9.63], [6.03, 7.47, 11.28], [2.16, 8.36, 12.73]], "Ge": [[0.65, 2.41, 11.97], [6.84, 6.54, 4.71], [8.07, 10.13, 12.47], [12.73, 11.32, 4.35], [6.45, 7.36, 13.77], [12.18, 9.11, 2.04], [7.36, 2.98, 5.26], [4.41, 3.42, 8.86], [1.11, 2.1, 5.91], [13.02, 12.6, 6.45], [4.44, 10.78, 11.18], [4.59, 9.96, 0.85], [10.74, 5.4, 5.62], [13.05, 8.88, 8.95], [5.82, 6.79, 7.0], [7.74, 4.06, 7.47], [9.46, 1.71, 5.36], [1.12, 6.37, 11.54], [11.68, 1.55, 4.27], [4.17, 2.5, 3.46], [0.34, 9.99, 1.34], [2.48, 10.42, 4.17], [10.18, 0.07, 8.81], [2.06, 2.9, 8.09], [1.04, 11.77, 7.57], [0.91, 7.89, 4.69], [11.35, 4.33, 12.13], [3.25, 2.85, 0.21], [7.72, 3.54, 11.01], [2.99, 5.26, 10.19], [5.96, 9.94, 4.93], [6.96, 3.77, 13.38], [11.09, 12.44, 2.78], [10.96, 1.34, 0.4], [0.03, 4.24, 5.27], [8.57, 0.53, 0.82], [3.72, 4.87, 4.35], [8.36, 9.47, 8.17], [10.17, 10.12, 6.47], [4.33, 4.82, 6.82], [8.14, 6.84, 7.99], [7.73, 5.98, 10.28], [10.2, 9.35, 9.78], [12.62, 8.33, 12.6]], "Se": [[2.89, 12.5, 6.26], [7.83, 4.67, 3.6], [8.35, 12.6, 9.81], [12.97, 5.81, 6.72], [10.75, 10.8, 1.07], [9.95, 2.87, 10.7], [4.52, 6.2, 0.61], [2.05, 1.36, 3.84], [4.0, 11.8, 13.26], [12.07, 3.91, 3.8], [0.73, 11.92, 2.85], [5.54, 1.47, 5.13], [0.93, 9.37, 7.4], [7.28, 13.46, 13.1], [10.62, 3.65, 0.51], [9.0, 13.74, 6.63], [6.37, 11.48, 6.78], [10.16, 3.4, 7.13], [1.4, 5.34, 3.64], [2.79, 1.41, 12.19]], "Te": [[4.82, 11.57, 3.12], [8.16, 8.77, 4.14], [12.55, 0.65, 12.37], [1.62, 12.75, 9.9], [0.6, 4.61, 13.46], [13.81, 2.61, 9.51], [12.28, 6.87, 0.81], [8.6, 13.2, 3.15], [6.81, 1.98, 9.06], [2.14, 8.39, 2.2]]}}, "density": {"method": "The volume that VASP's r²SCAN+rVV10 gave after the learned potential's quench.", "known_error": "It was about 4% under the measured density in 32 chalcogenide glasses and films.", "g_per_cm3": 4.88}, "thermal_conductivity": {"method": "Calculated by the harmonic theory of Allen and Feldman, in r²SCAN+rVV10 without spin, by our plane-wave PAW DFT code. That relaxed the cell's atoms again at its volume, to 0.003 eV/Å, and found its force constants by perturbation theory, at 300 eV and Γ. They were interpolated to 4×4×4 wavevectors. The long-ranged forces of the Born charges are left out in this cell, where the filled and empty levels at that k-point, which may be a defect's, lie within 0.5 eV, and the levels there are smeared by 0.05 eV. A mode's diffusivity sums its couplings to the others by the heat flux, and we gave that sum's delta function a Gaussian's standard deviation of 0.45 meV, which is four spacings of the lower half of the modes. The modes have Bose–Einstein statistics, and the structure is frozen at every temperature. Anharmonicity, the long free paths of sound waves, any electrons' heat and a film's interfaces are left out.", "known_error": "It usually reads low, and it failed its check on changes. For about 35 chalcogenide glasses and films at room temperature, it gave a median of about 0.75 of the measured value, and 0.6 to 1.15 for eight in ten. Most bulk selenides read about 0.7, as did Ge₂Sb₂Te₅, the best-measured film, while one laboratory's films and two Te-rich glasses mostly read high. It followed the changes among bulk Ge–Ga–Se glasses, but among like tellurides it did worse than assuming none. Other temperatures are unchecked, and many such glasses soften or crystallise below 600 K.", "at_300_k_w_per_m_k": 0.175, "along_x_y_and_z_at_300_k_w_per_m_k": [0.187, 0.148, 0.189], "by_temperature_w_per_m_k": {"100 K": 0.155, "150 K": 0.166, "200 K": 0.171, "250 K": 0.173, "300 K": 0.175, "400 K": 0.176, "500 K": 0.177, "600 K": 0.177}}, "run_times": ["r²SCAN+rVV10 relaxation, perturbation theory and Allen–Feldman sums in our DFT code (100 atoms): 1,092 s on 16 vCPUs (AMD EPYC)."]}